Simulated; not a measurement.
{"formula": "BaAu2P4", "space_group": "Fddd", "property": "point defect", "of": {"defect": "P vacancy"}, "method": {"name": "HSE06 supercell at one k-point, with the atoms held where r²SCAN left them after a search in PBEsol, and corrected for its size", "program": "VASP 6.6.1, with our DFT code for the band gap and the permittivities, and pydefect 0.10.1 for the correction", "known_error": "This sort of defect wasn't checked systematically, but donors' levels deeper than 0.1 eV were 0.3 eV from measured ones on average, and anion vacancies' 0.5 eV."}, "notes": ["Charges from +3 to −1 were calculated, in a supercell of 56 atoms whose images lie 11.1 Å apart. There, at one mean-value k-point, away from Γ, VASP relaxed 15 defect structures with PBEsol, and then, with r²SCAN, the best at each charge that the defect held. A relaxation stops, often at its first step in the second functional, once it is predicted to gain under 4 meV more in the first or 8 meV in the second, and that gain is counted. One that runs out of steps may have up to 50 meV left. The size correction (after Kumagai and Oba) uses a static permittivity of 14 to 24 by axis.", "Only the nearest neighbours are listed, so longer bonds may be left out."], "caution": "The crystal's structure or ground state is in some doubt; see the notes after the results.", "structure": {"origin_choice": 2, "cell": {"a": 6.456, "b": 9.061, "c": 22.313}, "sites": [["Ba", "8a", 0.125, 0.125, 0.125], ["Au", "16g", 0.125, 0.125, 0.2892], ["P", "32h", 0.0638, 0.0116, 0.546]], "relaxed_in": "r²SCAN", "starting_structure": "a measured one from the Crystallography Open Database"}, "values": {"host_band_gap_eV": 0.69, "stable_charges": [1, -1], "further_charges_may_be_stable": true, "transition_levels": [{"charges": "+1/-1", "above_valence_band_eV": 0.34, "below_conduction_band_eV": 0.35}]}, "ground_state": {"method": "r²SCAN", "program": "our DFT code", "energy_above_hull_meV_per_atom": 0, "magnetic_order": "none"}, "notes_on_the_results": {"notes": ["VASP then ran HSE06 on four of the defect's structures and on the perfect cell, with the atoms held. Those are the states that were stable in r²SCAN or might become so, and the hybrid hasn't tested any other charge. The valence-band top is the perfect cell's highest level, moved by r²SCAN's step from its k-point to the true top, and the gap of 0.7 eV is HSE06's by our DFT code. These values leave out spin–orbit coupling, which widens the ground state's gap by 0.05 eV.", "As the Fermi level rises through the gap, the defect's charge goes from +1 to −1. (+1/−1) lies 0.34 eV above the valence-band top and 0.35 eV below the conduction-band bottom. It takes more than one electron at once, but there the charge 0 lies 0.04 eV higher, so near that a negative U isn't shown.", "Counting from the valence-band top, the study from r²SCAN's energies, in the same gap, has (+1/0) at 0.30 eV; (0/−1) at 0.34 eV.", "At a charge of +1, one P atom nearby moves 1.2 Å, to lie between two empty sites, and then has 2 P at 2.27 Å and 2 Au at 2.53 Å. At a charge of −1, its 2 nearest P (at first 2.21 Å away) move by up to 0.3 Å outwards and 0.3 Å inwards, and its nearest Au (at first 2.36 Å away) moves about 0.35 Å inwards.", "The remaining notes are on the crystal's structure and ground state.", "In r²SCAN, a gap as narrow as this crystal's is often half the real one, or less."]}, "run_times": {"this_property": ["Our DFT code, r²SCAN single point (14 atoms, 32 k-points): 8 s on 4 vCPUs (AMD EPYC).", "Our DFT code, HSE06 single point with band energies (14 atoms, 63 k-points, bands at 5 k-points): 3.9 min on 16 vCPUs (AMD EPYC).", "Our DFT code, r²SCAN single point with band energies (14 atoms, 72 k-points, bands at 4 k-points): 14 s on 4 vCPUs (AMD EPYC).", "Our DFT code, r²SCAN DFPT Γ-point phonons, permittivity and Born charges with their ground state (14 atoms, 96 k-points, 280-point k-mesh for the density and further k-points of its own for the field's response): 2.0 min on 16 vCPUs (AMD EPYC).", "Our DFT code, r²SCAN DFPT Γ-point phonons with their ground state (14 atoms, 297 k-points): 1.8 min on 16 vCPUs (AMD EPYC).", "pydefect, finite-size charge corrections, 33 runs: 2 to 3 s each on 4 vCPUs (AMD EPYC), summing to 73 s.", "Its runs, timed or not, include those on the perfect crystal, and the semilocal search for the defect's structures."]}}